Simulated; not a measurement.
{"formula": "YN", "space_group": "Fm-3m", "property": "pair of antisites", "of": {"defect": "N and Y on each other's sites", "ends_as": "another defect, in which an exchanged atom lies far from the site that it was given", "charge": 0}, "method": {"name": "r²SCAN supercell, relaxed in a fixed cell", "program": "dft", "known_error": "It wasn't checked against measurement; in seven tests a larger cell changed it by up to 0.34 eV, and may change it by more where the two atoms aren't neighbours or leave their sites."}, "notes": ["Two nearby atoms of unlike elements, from among N and Y, were exchanged in a supercell of 60 atoms that repeats every 10.4 Å, and all atoms were relaxed in the fixed cell.", "Only the neutral defect was calculated, though in a crystal with a gap a charged one may cost less."], "caution": "Some of these results are doubtful; see the notes after them.", "values": {"energy_to_exchange_two_nearby_atoms_eV": 17.19}, "structure": {"cell": {"a": 4.896}, "sites": [["Y", "4a", 0, 0, 0], ["N", "4b", 0.5, 0.5, 0.5]], "relaxed_in": "r²SCAN", "starting_structure": "a measured one from the Crystallography Open Database"}, "ground_state": {"method": "r²SCAN", "program": "dft", "energy_above_hull_meV_per_atom": 0, "magnetic_order": "none"}, "notes_on_the_results": {"notes": ["The cheapest pair that stays exchanged is N–Y (4.24 Å), whose exchange takes 17.19 eV.", "The exchanged Y ends 1.9 Å and the exchanged N ends 1.6 Å from the site that it was given, so the energy is that of what the swap turns into, and not of a plain pair of antisites. The distances that shorten by 0.4 Å or more, to under 3.6 Å, are 1 Y–Y from 4.24 to 2.66 Å, 3 N–Y from 3.46 to 2.15 Å, 4 N–Y from 3.46 to 2.49 Å, 1 N–N from 2.45 to 1.35 Å, 1 N–Y from 4.90 to 3.46 Å, 3 N–N from 4.24 to 3.49 Å and 1 more, which may include new bonds. Besides, 1 N and 1 Y move by 1.6 to 1.9 Å.", "The crystal's gap in r²SCAN is 0.58 eV, and the swap leaves 6.0 electrons in it, about 0.4 eV above the valence band (from 0.2 to 0.7 eV in this cell). Electrons or holes crowd the band of so small a cell, and an estimate of that, 0.03 eV, has been taken off the energy. Even so, the swap's energy can lie 0.5 eV from a lone one's.", "A learned potential (PET-OMat) gave DFT its first guess. It also pushed the atoms around this pair to look for other minima, and the lowest that it reached in that way led DFT to the form that counts. Also relaxed: N–Y (4.24 Å) from its first guess, 0.12 eV higher. N–Y (2.45 Å) doesn't count, since on relaxing one of the two atoms goes back to its own site.", "The remaining notes are on the crystal's structure and ground state.", "At its size, the gap in r²SCAN is typically 20 to 40% too narrow, by our tests, and can be under half the real one."]}, "run_times": {"this_property": ["The learned potential PET-OMat, relaxations of a supercell with an antisite pair, 2 runs (60 atoms, 1 defect position): 21 to 36 s each on 16 vCPUs.", "r²SCAN relaxation in a fixed cell, 4 runs (60 atoms, 12 k-points): from 66 s (4 steps) to 7.7 min (16 steps) on 16 vCPUs (AMD EPYC), summing to 14 min.", "r²SCAN single point, 8 runs (60 atoms): from 81 s (12 k-points, spin-polarised) to 2.5 min (48 k-points) on 16 vCPUs, summing to 13 min.", "r²SCAN single point, 2 runs (2 atoms): 2 s (360 k-points) and 3 s (1,440 k-points) on 4 vCPUs (AMD EPYC).", "Together these used 7.3 vCPU-hours.", "Its runs, timed or not, include those on the perfect crystal."]}}